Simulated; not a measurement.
{"formula": "Ti3Ir", "space_group": "Pm-3n", "property": "Raman spectrum", "method": {"name": "harmonic modes at Γ, from force constants by displacements in r²SCAN", "program": "The DFT code, with our own scripts for the modes and their symmetries", "known_error": "In our tests on 8 metals, half of 23 measured Raman lines were met within 2.1%, but three were 13 to 15% off."}, "notes": ["The lines' areas aren't calculated.", "The magnetic order has less symmetry than the atoms, and the modes are averaged over its domains, so any splitting that it causes is left out.", "Scattering by magnons is left out.", "The k-points can move a metal's low modes far: in our tests a denser mesh raised one by half in one metal, and made a large imaginary one real in another.", "The values leave out spin–orbit coupling."], "caution": "Some of these results are doubtful; see the notes after them.", "structure": {"cell": {"a": 5.004}, "sites": [["Ti", "6c", 0.25, 0, 0.5], ["Ir", "2a", 0, 0, 0]], "relaxed_in": "r²SCAN", "starting_structure": "a measured one from the Crystallography Open Database"}, "values": {"lines_allowed_by_symmetry": 2, "strongest_line_cm-1": null, "strongest_line_percent_of_area": null, "strongest_line_efficiency_1e-9_per_cm_per_sr": null, "total_efficiency_1e-9_per_cm_per_sr": null, "lines": [{"frequency_cm-1": 135, "symmetry": "T2g", "kinetic_energy_and_motion": "Ti 100%"}, {"frequency_cm-1": 318, "symmetry": "Eg", "kinetic_energy_and_motion": "Ti 100%"}], "optical_modes_by_where_symmetry_allows_them": {"Raman": "Eg + T2g", "infrared": "2T1u", "neither Raman nor infrared": "A2g + T1g + 2T2u"}}, "ground_state": {"method": "r²SCAN", "program": "dft", "energy_above_hull_meV_per_atom": 0, "magnetic_order": "ferrimagnetic"}, "notes_on_the_results": {"notes": ["In r²SCAN the crystal has no gap, so any laser would be in resonance.", "In its harmonic spectrum, by frozen waves, a mode at Γ or on the zone's boundary is too soft, beside the calculation's noise, to be sure of its frequency or that it's real.", "The remaining notes are on the crystal's structure and ground state.", "DFT often gives a metal weak moments that the real one lacks, so this one's may not be real."]}, "run_times": {"this_property": ["r²SCAN finite-difference Γ-point phonons with their ground state (8 atoms, 686 k-points, spin-polarised): 4.5 min on 16 vCPUs (AMD EPYC)."]}}